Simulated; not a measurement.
{"formula": "Co3Ga", "space_group": "Immm", "property": "magnetic ground state among collinear orders", "method": {"name": "r²SCAN", "program": "dft", "known_error": "On metals of V to Ni other than oxides and halides in our tests, it told rightly whether a magnet has a net moment or is an antiferromagnet in 82 of 96, made strong magnets' net moments 14% too large on average, and gave moments to 13 of 22 that have no magnetic order. Its competing phases and elements may have used any of our builds. Put on one zero, their energies agreed within 0.13 meV per atom in nine of ten, but about one magnetic run in fifty ended in another state."}, "notes": ["The moments are spins alone, and a site's is that within a sphere whose radius is about 0.4 of its atom's shortest bond.", "A label such as Co1 counts that element's sites, in the structure's order.", "Moments that are too large can reverse the polarisation's sign, as they do in iron.", "r²SCAN puts the magnetic metals Cr, Fe and Co too low in energy beside many of their compounds, so one that has been made can seem unstable, most of all where that element is among its competing phases.", "In our tests r²SCAN made most magnetic metals' net moments too large, a few by over half. A weak moment can be several times too large, and even a large one may not be real."], "caution": "Some of these results are doubtful; see the notes after them.", "values": {"magnetic_order": "ferromagnetic", "kind_of_order_is_decided_in_this_method": true, "net_moment_μB_per_formula_unit": 5.18, "magnetisation_T": 1.31, "site_moments_μB": {"Co1": 1.66, "Co2": 1.93, "Ga": -0.04}, "spin_polarisation_at_fermi_level_percent": -50, "list_of_orders": [{"order": "parallel spins", "energy_meV_per_magnetic_atom": 0}, {"order": "spins opposed in none of the Co1–Co2 pairs at 2.43 Å, half of the Co2–Co2 pairs at 2.46 Å and half of the Co1–Co2 pairs at 2.86 Å", "energy_meV_per_magnetic_atom": 109}, {"order": "spins opposed in half of the Co1–Co2 pairs at 2.43 Å, none of the Co2–Co2 pairs at 2.46 Å and half of the Co1–Co2 pairs at 2.86 Å", "energy_meV_per_magnetic_atom": 129}, {"order": "spins opposed in all of the Co1–Co2 pairs at 2.43 Å, all of the Co2–Co2 pairs at 2.46 Å and none of the Co1–Co2 pairs at 2.86 Å (1.3 μB on Co)", "energy_meV_per_magnetic_atom": 394}]}, "structure": {"cell": {"a": 2.897, "b": 3.969, "c": 8.017}, "sites": [["Co", "2a", 0, 0, 0], ["Co", "4j", 0.5, 0, 0.2442], ["Ga", "2c", 0.5, 0.5, 0]], "relaxed_in": "r²SCAN", "starting_structure": "a calculated one from the Alexandria database"}, "ground_state": {"method": "r²SCAN", "program": "dft", "energy_above_hull_meV_per_atom": 9}, "notes_on_the_results": {"notes": ["By their coarse meshes of k-points, the list's energies can be several meV off.", "The polarisation is averaged over about 0.1 eV, and is negative since it favours the minority spin.", "The crystal's relaxation began in space group Imm2 with 4 atoms in the primitive cell, and ended within 0.03 Å of the higher symmetry of space group Immm.", "This is the lowest state found from 18 collinear starts. The list's distances and energies, per Co, are from rougher runs with fewer k-points, on the structure relaxed from parallel spins. With the two compared states relaxed and with the full k-points, the best other state lies 89 meV per Co higher. The list leaves out further states, from +215 up."]}}